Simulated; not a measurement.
{"formula": "BaCuGaF6", "space_group": "C2", "property": "electric field gradients and quadrupole couplings", "method": {"name": "r²SCAN", "program": "dft", "known_error": "In our tests on 74 crystals, 83 quadrupole couplings of various elements lay typically 10% from the measured ones, and within 25% four times in five, though small ones can be far off."}, "notes": ["The gradients are for atoms at rest. Vzz is the tensor's principal value of largest size. A coupling is the size of eQVzz/h, for the isotope's tabulated quadrupole moment Q (Stone, IAEA, INDC(NDS)-0833, 2021). A site's number counts its element's sites in the structure's order.", "The remaining notes are on the crystal's structure and ground state.", "r²SCAN puts Cu's and Ag's filled d levels too high, so such a compound's gap is typically 1 to 2 eV too narrow, and can close."], "caution": "Some of these results are doubtful; see the notes after them.", "structure": {"cell": {"a": 5.566, "b": 9.66, "c": 5.245, "beta": 92.63}, "sites": [["Ba", "2a", 0, 0, 0], ["Cu", "2b", 0, 0.3341, 0.5], ["Ga", "2b", 0, 0.678, 0.5], ["F", "4c", 0.1785, 0.543, 0.3359], ["F", "4c", 0.1846, 0.821, 0.3366], ["F", "4c", 0.2258, 0.693, 0.7764]], "relaxed_in": "r²SCAN", "starting_structure": "a calculated one from the Alexandria database"}, "values": {"sites": {"Ba": {"Vzz_1e21_V_per_m2": -4.1, "asymmetry": 0.26, "isotope": "137Ba", "quadrupole_coupling_size_MHz": 23.4, "highest_NQR_line_MHz": 11.8}, "Cu": {"Vzz_1e21_V_per_m2": -5.01, "asymmetry": 0.4, "Vzz_axis": "towards a neighbouring F", "isotope": "63Cu", "quadrupole_coupling_size_MHz": 26.7, "highest_NQR_line_MHz": 13.7}, "Ga": {"Vzz_1e21_V_per_m2": -2.27, "asymmetry": 0.31, "isotope": "69Ga", "quadrupole_coupling_size_MHz": 9.38, "highest_NQR_line_MHz": 4.77}, "F1": {"Vzz_1e21_V_per_m2": 8.46, "asymmetry": 0.31}, "F2": {"Vzz_1e21_V_per_m2": -7.78, "asymmetry": 0.82}, "F3": {"Vzz_1e21_V_per_m2": 8.49, "asymmetry": 0.14}}}, "ground_state": {"method": "r²SCAN", "program": "dft", "energy_above_hull_meV_per_atom": 127, "magnetic_order": "none"}, "notes_on_the_results": {"notes": ["By Löwdin's projections, Cu's d orbitals hold 9.82 electrons, and dxy + dx²−y² − (dxz + dyz)/2 − dz² is +0.15, with z along the axis of Vzz. These counts move charge from anions to cations, so they compare only between sites with like neighbours, and to about 0.03 electron. A positive imbalance makes Vzz more positive, but uneven p orbitals, which aren't counted, often outweigh it.", "Where the asymmetry is near 1, Vzz's sign and axis say little."]}, "run_times": {"this_property": ["r²SCAN single point with electric field gradients (9 atoms, 300 k-points): 24 s on 4 vCPUs (AMD EPYC).", "r²SCAN single point (9 atoms, 300 k-points): 30 s on 4 vCPUs (AMD EPYC).", "Together these used 3.6 vCPU-minutes."]}}